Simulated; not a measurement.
{"formula": "C8H16Cl2N4O2", "space_group": "P2_1", "property": "band gap", "method": {"name": "HSE06, without phonons or spin–orbit coupling, but for the values that name the coupling", "program": "dft", "known_error": "In our tests on crystals of molecules or rare-gas atoms, HSE06's gap was 2 to 4.6 eV narrower than our G₀W₀'s and 3.8 narrower than one measured band gap, though 0.3 above one edge of absorption."}, "notes": ["HSE06's band edges were sought on its k-mesh, at points where the ground state's bands lie at or near their edges, and where its own levels pointed to a narrower gap. So a place that symmetry doesn't fix is usually taken from those bands, and is only rough.", "Coordinates of k are in the reciprocal axes of the conventional cell."], "structure": {"cell": {"a": 6.748, "b": 6.519, "c": 13.076, "beta": 92.42}, "sites": [["C", "2a", 0.0634, 0.0112, 0.3071], ["C", "2a", 0.2283, 0.1102, 0.2497], ["C", "2a", 0.3078, 0.0342, 0.6718], ["C", "2a", 0.3388, 0.0582, 0.9889], ["C", "2a", 0.385, 0.0153, 0.4052], ["C", "2a", 0.3997, 0.0688, 0.0906], ["C", "2a", 0.4135, 1, 0.2914], ["C", "2a", 0.4032, 0.5527, 0.8524], ["H", "2a", 0.0121, 0.8686, 0.2711], ["H", "2a", 0.0614, 0.6115, 0.6794], ["H", "2a", 0.0313, 0.0705, 0.9273], ["H", "2a", 0.0503, 0.0248, 0.7358], ["H", "2a", 0.0964, 0.0275, 0.468], ["H", "2a", 0.1588, 0.8008, 0.4212], ["H", "2a", 0.24, 0.2746, 0.2662], ["H", "2a", 0.2811, 0.1737, 0.626], ["H", "2a", 0.2801, 0.8997, 0.623], ["H", "2a", 0.2979, 0.6623, 0.8817], ["H", "2a", 0.3438, 0.3978, 0.8635], ["H", "2a", 0.4044, 0.8386, 0.2672], ["H", "2a", 0.4055, 0.1719, 0.4327], ["H", "2a", 0.4221, 0.0431, 0.9206], ["H", "2a", 0.4624, 0.0303, 0.6995], ["H", "2a", 0.4732, 0.9088, 0.452], ["O", "2a", 0.1888, 0.0306, 0.7589], ["O", "2a", 0.4157, 0.5929, 0.7453], ["N", "2a", 0.0694, 0.0899, 0.0796], ["N", "2a", 0.1392, 0.0716, 0.9881], ["N", "2a", 0.1691, 0.9599, 0.4087], ["N", "2a", 0.2287, 0.0858, 0.1404], ["Cl", "2a", 0.1636, 0.4976, 0.4378], ["Cl", "2a", 0.2356, 0.5832, 0.1411]], "relaxed_in": "r²SCAN+rVV10", "starting_structure": "a measured one from the Crystallography Open Database"}, "values": {"band_gap_eV": 4.79, "gap_type": "indirect, but nearly direct", "valence_top_at": "near k = (0.21, 0.17, 0.28)", "conduction_bottom_at": "zone-boundary point k = (0.5, 0, 0)", "least_direct_gap_eV": 4.81, "least_direct_gap_at": "zone-boundary point k = (0.5, 0, 0)", "band_gap_with_spin_orbit_eV": 4.77}, "ground_state": {"method": "r²SCAN+rVV10", "program": "dft", "energy_above_hull_meV_per_atom": 264, "band_gap_eV": 3.75, "magnetic_order": "none"}, "notes_on_the_results": {"notes": ["The gap with spin–orbit coupling is HSE06's, less the 0.02 eV that the coupling takes from the gap in r²SCAN on this structure."]}, "run_times": {"this_property": ["HSE06 single point with band energies (64 atoms, 8 k-points, bands at 5 k-points): 63 s on 16 vCPUs (Intel Xeon).", "r²SCAN single point, 2 runs (64 atoms): 13 s (18 k-points) and 40 s (64 k-points) on 16 vCPUs (Intel Xeon).", "r²SCAN single point with band energies, 3 runs (64 atoms, 18 k-points): from 15 s (bands at 30 k-points) to 20 s (bands at 58 k-points) on 16 vCPUs (AMD EPYC), summing to 52 s.", "r²SCAN+SOC single point with band energies (64 atoms, 18 k-points, with a search for the band edges over many further k-points): 92 s on 16 vCPUs (AMD EPYC).", "Together these used 69 vCPU-minutes.", "Of these, the runs added for a study of the band edges with spin–orbit coupling (methods run: r²SCAN, r²SCAN+SOC) used 53 vCPU-minutes.", "A calculation may also rest on runs that weren't added for it."]}}